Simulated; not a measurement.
{"formula": "Sn(SeO3)2", "space_group": "P2_1/c", "property": "surface energy and band edges", "of": {"face": "(0 0 1)", "termination": "SeO, with O at 0.33 Å and O at 1.49 Å beneath it as cut"}, "method": {"name": "r²SCAN on a slab, with HSE06 for the band edges that are marked so", "program": "dft", "known_error": "In our tests on ten faces, ionisation energies were on average 0.4 eV off in HSE06 and 0.8 in r²SCAN, and up to 1.1 and 1.7 too low (MgO), and seven faces' affinities 0.3 and 0.4 eV off on average, and up to 0.9 and 1.2; the surface energy is untested."}, "notes": ["The band edges are the crystal's own, and leave out the face's states in the gap.", "The cut isn't flat, but goes round some atoms.", "The cut breaks 4.8 Sn–O (2.05 Å) bonds per nm², for the two new faces together.", "The slab is bare and stoichiometric. A learned potential (PET-OMat) chose its cut and starting positions, from which r²SCAN relaxed it, with its middle held. A reconstruction may have been missed.", "The values leave out spin–orbit coupling.", "The remaining notes are on the crystal's structure and ground state.", "The gap in r²SCAN is typically 20 to 30% too narrow, by our tests."], "values": {"surface_energy_J_per_m2": 0.62, "ionisation_energy_eV": 7.44, "electron_affinity_eV": 3.44, "ionisation_energy_hse06_eV": 8.05, "electron_affinity_hse06_eV": 3.1, "gap_at_face_eV": 3.65, "filled_surface_states_above_valence_top_eV": 0.2, "empty_surface_states_below_conduction_bottom_eV": 0.15, "tensile_surface_stress_averaged_over_directions_N_per_m": 0.1, "outer_atoms_move_out_from_slab_middle_A": {"O": -0.26, "Se": 0.04}}, "structure": {"cell": {"a": 4.811, "b": 8.594, "c": 7.036, "beta": 111.43}, "sites": [["Sn", "2a", 0, 0, 0], ["Se", "4e", 0.3616, 0.1509, 0.6883], ["O", "4e", 0.0827, 0.0646, 0.7433], ["O", "4e", 0.2782, 0.1567, 0.1984], ["O", "4e", 0.3493, 0.6538, 0.5794]], "relaxed_in": "r²SCAN", "starting_structure": "a calculated one from the Materials Project", "slab": {"atoms": 54, "thickness_A": 19.6, "surface_cell": {"a": 4.81, "b": 8.59, "gamma": 90.0}}}, "ground_state": {"method": "r²SCAN", "program": "dft", "energy_above_hull_meV_per_atom": 0, "magnetic_order": "none"}, "run_times": {"this_property": ["The learned potential PET-OMat, first guess at the structure, which DFT may not use (18 atoms): 9 s on 4 vCPUs (Intel Xeon).", "The learned potential PET-OMat, screening and relaxations of candidate slabs, 5 runs: from 1.8 min (at most 128 atoms, 1 face) to 18 min (at most 128 atoms, 13 faces) on 16 vCPUs (AMD EPYC), summing to 33 min.", "r²SCAN relaxation in a fixed cell, 8 runs (cell with vacuum): from 23 s (36 atoms, 8 k-points, 6 steps) to 3.2 min (108 atoms, 4 k-points, 11 steps) on 16 vCPUs (AMD EPYC), summing to 9.7 min.", "r²SCAN single point, 10 runs (cell with vacuum): from 15 s (36 atoms, 10 k-points) to 62 s (108 atoms, 9 k-points) on 16 vCPUs (AMD EPYC), summing to 5.0 min.", "r²SCAN single point, 4 runs: from 23 s (18 atoms, 60 k-points) to 71 s (36 atoms, 6 k-points, cell with vacuum) on 4 vCPUs (AMD EPYC), summing to 2.5 min.", "r²SCAN single point with band energies, 4 runs (cell with vacuum): from 41 s (54 atoms, 10 k-points, bands at 22 k-points) to 2.5 min (108 atoms, 9 k-points, bands at 14 k-points) on 16 vCPUs (AMD EPYC), summing to 6.5 min.", "r²SCAN single point with band energies, 2 runs (18 atoms, bands at 1 k-point): 22 s (24 k-points) and 26 s (45 k-points) on 4 vCPUs (AMD EPYC).", "HSE06 single point with band energies (18 atoms, 24 k-points, bands at 2 k-points): 33 s on 16 vCPUs (AMD EPYC).", "HSE06 single point, 2 runs (36 atoms, 6 k-points, cell with vacuum): 6.2 to 14 min each on 16 vCPUs (AMD EPYC).", "HSE06 single point (72 atoms, 4 k-points, cell with vacuum): 23 min on 32 vCPUs (AMD EPYC).", "Together these used 32 vCPU-hours.", "These runs were for 4 cuts of its faces together."]}}